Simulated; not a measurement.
{"property": "migration barrier of a dopant or an impurity", "host": "InGaAs2", "host_structure": "ordered zinc-blende", "guest": "Cl", "defect": "interstitial Cl", "charge": 1, "unpaired_electrons": 0, "choice_of_charge": "A rough first look in r²SCAN tried the charges +1 and −1. This one was taken as the lowest of those over part of the gap. It needn't be the stable one at a given Fermi level.", "definition": "The highest point of the lowest path that was found on which the guest can travel without end in at least one direction, counted from the defect's lowest form (a form is a relaxed local minimum), at a fixed charge and spin. As for diffusion in equilibrium, the path needn't pass through that form, though a guest that starts there has to get out of it first. The guest may take a host atom's site while that atom stays beside it (within 3.3 Å for the lowest form, unless the path has a lower one, and about 4.7 Å on the way, or 0.3 Å more in the larger cell). It leaves out the energy to form the defect, and any trapping at others.", "method": "Plane-wave PAW DFT in our DFT code, on the host's r²SCAN lattice, with the supercell fixed and all atoms free. Forms were relaxed from many starts and joined by climbing-image elastic bands, in r²SCAN at 420 eV, in 64 sites with 2×2×2 k-points. The search then went on from its low forms and hops in 144 sites with one mean-value k-point. In all it took 89 relaxations and 65 bands in r²SCAN. r²SCAN's barrier is from single points on the deciding structures, at 520 eV with 2×2×2 k-points. HSE06's adds to each of those the change from r²SCAN to HSE06 in the 64-site cell, where both relaxed the forms and the bands. HSE06 had no search of its own. The barrier has no spin polarisation. Single points at 420 eV, with the searches' k-points, then tested the lowest form and the highest saddle against r²SCAN's triplet and, if that lay under 2.5 eV above, against a start with opposite spins. Warnings about magnetism can come from those. A charged cell has a uniform background, and no correction, which would nearly cancel in a barrier. There is no zero-point, thermal, spin–orbit or added dispersion term.", "known_errors": "Against measured barriers of interstitials, r²SCAN missed 13 in covalent semiconductors, mostly silicon, by 0.11 eV on average (at worst 0.75 too low); 5 of H, Li and He in TiO₂, SnO₂ and In₂O₃ by 0.42 eV on average (at worst 1.15 too low); and 10 loosely measured ones, most in nitrides, by 0.43 eV on average (at worst 1.15 too low). HSE06 did about as well. None was of a halogen or in HfO₂, ZrO₂ or Al₂O₃, and a measured barrier can include trapping or be along a harder direction. The search can miss a lower form or path. A second one, with other random starts and twice the effort, moved 3 of 97 barriers by over 0.1 eV. VASP, on the same structures, came within 0.02 eV of 18 r²SCAN barriers of closed-shell defects in hosts with a gap, on average, and 0.11 at worst.", "migration_barrier_eV": {"r2SCAN": 1.19, "HSE06": 1.21}, "r2SCAN_barrier_is_for_travel": "within the (0 0 1) plane", "directions": {"about": "These are r²SCAN's as relaxed, and those by extent count from form A. Directions and planes are in the conventional cell, and stand for their equivalents, which together may span more dimensions than one path does. All but the lowest had a lighter search, and so are upper bounds.", "r2SCAN_barriers_by_extent_of_travel_eV": {"within the (0 0 1) plane": 1.2, "in all three dimensions": 1.46}}, "path": {"about": "Structures and energies here are r²SCAN's as relaxed, before the final single points, and energies count from form A. A letter stands for all of a form's copies by symmetry, and a hop may be taken either way. Up to five of the lowest forms are listed, with those on the path. Other atoms than those named may lie well off their sites.", "forms": {"A": {"r2SCAN_energy_eV": 0.0, "is": "Cl between the sites. Nearest to the guest are 1 As at 2.30 Å and 1 Ga at 2.34 Å."}, "B": {"r2SCAN_energy_eV": 0.1, "is": "Cl between the sites. Nearest to the guest are 1 As at 2.25 Å and 1 Ga at 2.34 Å."}, "C": {"r2SCAN_energy_eV": 0.35, "is": "Cl between the sites. Nearest to the guest are 1 As at 2.28 Å and 1 In at 2.51 Å."}, "D": {"r2SCAN_energy_eV": 0.48, "is": "Cl between the sites. Nearest to the guest are 1 As at 2.22 Å and 1 In at 2.51 Å."}, "E": {"r2SCAN_energy_eV": 1.85, "is": "Cl between the sites. Nearest to the guest are 2 Ga at 2.59 to 2.61 Å, 2 In at 2.62 Å and 6 As at 3.05 to 3.11 Å."}}, "hops": [{"hop": 1, "between": ["A", "C"], "largest_moves": "As by 1.5 Å and Cl by 1.3 Å", "r2SCAN_energies_along_it_eV": [0.0, 0.21, 1.2, 0.81, 0.63, 0.44, 0.35], "is_the_highest": true}, {"hop": 2, "between": ["C", "C"], "largest_moves": "Cl by 1.7 Å", "r2SCAN_energies_along_it_eV": [0.35, 0.39, 0.44, 0.39, 0.35]}, {"hop": 3, "between": ["B", "A"], "largest_moves": "Cl by 2.5 Å and Ga by 1.2 Å", "r2SCAN_energies_along_it_eV": [0.1, 0.56, 1.06, 0.57, 0.12, 0.13, 0.08, 0.0]}, {"hop": 4, "between": ["A", "B"], "largest_moves": "Cl by 1.4 Å", "r2SCAN_energies_along_it_eV": [0.0, 0.06, 0.14, 0.12, 0.1]}], "a_sequence_of_hops_that_repeats": [1, 2, 1, 3, 4], "at_the_highest_saddle": "Nearest to the guest are 1 As at 2.28 Å, 1 Ga at 2.39 Å and 1 In at 2.76 Å."}, "r2SCAN_as_relaxed_by_sites_in_the_supercell_eV": {"64": 1.22, "144": 1.2, "64, for the larger cell's form and saddle": 1.22}, "structures": {"about": "The cells are the host's r²SCAN ones. The atoms are those within 4.5 Å of the guest, in Å from it, as r²SCAN relaxed them. The saddle needn't lie beside the lowest form.", "space_group": "P-4m2 (115)", "conventional_cell_ang": [[4.153, 0.0, 0.0], [0.0, 4.153, 0.0], [0.0, 0.0, 5.924]], "supercell_ang": [[12.458, 0.0, 11.847], [0.0, 12.458, 11.847], [0.0, -12.458, 11.847]], "lowest_form": ["Cl 0.00 0.00 0.00", "As 0.00 -2.27 0.35", "Ga 0.00 1.31 -1.94", "As 0.00 3.07 -0.23", "In 2.26 -1.58 1.63", "In -2.27 -1.58 1.63", "As 2.07 0.65 2.99", "As -2.07 0.66 2.99", "In 2.07 2.75 1.38", "In -2.07 2.75 1.38", "As 2.12 0.74 -2.99", "As -2.12 0.74 -2.99", "Ga 0.00 -3.67 -1.66", "As 4.12 -1.40 -0.19", "As -4.12 -1.40 -0.19", "Ga 0.00 0.66 4.37", "Ga 4.14 0.72 -1.53", "Ga -4.14 0.72 -1.53"], "highest_saddle": ["Cl 0.00 0.00 0.00", "As 1.25 -1.88 -0.32", "Ga 0.62 1.34 -1.88", "In -1.62 -1.52 1.64", "As 0.67 3.11 -0.20", "In -1.41 2.78 1.41", "As -1.43 0.69 3.04", "As -1.46 0.79 -3.05", "In 2.95 -1.48 1.62", "As -3.44 -1.41 -0.22", "Ga -3.46 0.72 -1.56", "As 2.75 0.68 -2.89", "As 2.73 0.70 3.00", "In 2.75 2.78 1.37", "Ga 0.55 -3.77 -1.66", "As -3.48 2.77 -0.19", "Ga 0.66 0.67 4.38"]}, "warnings_in_any_run_including_those_set_aside": {"cutoff_below_recommended": "The cutoff of 420 eV is below the recommended 500 eV.", "neb_end_point": "The last end point is at least 0.089 eV higher than another geometry on the same side of the energy maximum, so the barrier from this end point is underestimated.", "lost_moment": "An atom or the cell lost its initial magnetic moment."}, "run_times": ["a first look at one charge, with several r²SCAN relaxations side by side, in our DFT code (65 atoms): 926 s on 16 vCPUs (AMD EPYC).", "a stretch of the search, which is many r²SCAN relaxations and elastic bands, in our DFT code, 5 runs (65 to 145 atoms): 5,543 to 6,285 s each on 16 vCPUs (AMD EPYC).", "r²SCAN single point, in our DFT code, 2 runs (65 atoms): 76 to 124 s each on 16 vCPUs (AMD EPYC, Intel Xeon).", "r²SCAN single point, at the higher cutoff and on the finer mesh, in our DFT code, 4 runs (145 atoms): 242 to 255 s each on 16 vCPUs (AMD EPYC).", "relaxations in r²SCAN and then in HSE06, in our DFT code, 2 runs (65 atoms): 480 to 482 s each on 16 vCPUs (AMD EPYC).", "elastic bands in r²SCAN and then in HSE06, with their ends' relaxations, in our DFT code, 2 runs (65 atoms): 1,707 to 2,016 s each on 16 vCPUs (AMD EPYC).", "elastic bands in r²SCAN and then in HSE06, with their ends' relaxations, in our DFT code (65 atoms): 1,231 s on 32 vCPUs (AMD EPYC).", "HSE06 single point, in our DFT code (65 atoms): 310 s on 16 vCPUs (AMD EPYC).", "r²SCAN single points that test a closed shell against spin-polarised states, in our DFT code (145 atoms): 618 s on 16 vCPUs (AMD EPYC).", "r²SCAN and HSE06 single points that test a closed shell against spin-polarised states, in our DFT code, 2 runs (65 atoms): 1,911 to 1,954 s each on 16 vCPUs (AMD EPYC)."]}